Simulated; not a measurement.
{"formula": "Bi2Te3", "space_group": "R-3m", "property": "the optical frequencies, with the atoms that move in each", "method": {"name": "lattice dynamics at Γ, starting from the crystal as relaxed in PBE+D3", "program": "our DFT code", "run_in": "PBE+D3", "as_run": ["Our DFT code calculated the vibrations at Γ by perturbation theory in PBE+D3, for the relaxed crystal."], "in_general": "The harmonic frequencies at the zone centre of the primitive cell are calculated in the ground state's own method and magnetic order, for a metal or an insulator. They leave out the longitudinal shift, anharmonicity and the rest of the zone, so they can't show that a crystal is stable. Against 15 or more crystals' measurements, r²SCAN's and HSE06's highest frequency was typically 2 or 3% off, more if soft. Our DFT code gives the force constants, or VASP the forces on displaced atoms, from which our own scripts take them. The scripts impose the crystal's symmetry and the acoustic sum rule, and find the modes."}, "notes": ["Our DFT code calculated the vibrations at Γ by perturbation theory in PBE+D3, for the relaxed crystal."], "values": {"lowest_optical_vibration_at_Γ_in_cm⁻¹": 42, "highest_vibration_at_Γ_without_the_longitudinal_shift_in_cm⁻¹": 141}, "structure": {"cell": {"a": 4.383, "c": 30.388}, "sites": [["Bi", "6c", 0, 0, 0.4], ["Te", "3a", 0, 0, 0], ["Te", "6c", 0, 0, 0.2097]], "relaxed_in": "PBE+D3", "starting_structure": "a measured one from the Crystallography Open Database"}, "notes_on_the_results": {"notes": ["Optical vibrations at Γ in cm⁻¹, each with the element that has the largest share of its kinetic energy: 42 (×2, 72% Bi), 63 (54% Bi), 70 (×2, 57% Te), 101 (×2, 95% Te), 105 (93% Te), 112 (×2, 72% Te), 131 (60% Te), 141 (54% Te). In a polar crystal these are the transverse frequencies.", "Each element's frequency in cm⁻¹, if one of its atoms moved in every primitive cell, all in step, with the other atoms held, as a root mean square over sites and directions: Bi 75 and Te 92. The root mean square of all the frequencies at Γ, with the three acoustic ones as zero, is 86 cm⁻¹."]}, "run_times": {"this_calculation": ["Our DFT code, PBE+D3 DFPT Γ-point phonons with their ground state, 2 runs (5 atoms): 74 s (338 k-points) and 8.9 min (968 k-points) on 16 vCPUs (Intel Xeon)."]}}